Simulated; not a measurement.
{"formula": "Cs3PuCl7", "space_group": "Cm", "property": "magnetic ground state among collinear orders", "method": {"name": "r²SCAN+rVV10", "program": "dft", "known_error": "On compounds of Ce, Yb and the actinides in our tests, it told rightly whether a magnet has a net moment or is an antiferromagnet in 29 of 41, and gave moments to 30 of 43 that have no magnetic order."}, "notes": ["The moments are spins alone, and a site's is that within a sphere whose radius is about 0.4 of its atom's shortest bond.", "The values with spin–orbit coupling rest on a further run, with no atom moved and the spins started along c. All the others leave it out. A small change in an actinide's spin doesn't show that the coupling matters little.", "A partly filled 5f shell has several states in r²SCAN, and a calculation can end in one that is up to 0.1 eV per atom above the lowest, with another gap and another ranking of the magnetic orders.", "The moments on plutonium are the spins alone, without the orbital moment, which opposes the spin and is usually as large or larger. The real moments on plutonium, and their order, may be quite different, or they may vanish.", "r²SCAN puts the filled 5f levels of plutonium too high and the empty ones too low, so the real gap may be much wider than r²SCAN's, as it was by 1.5 to 2 eV in our tests of three dioxides."], "caution": "Some of these results are doubtful; see the notes after them.", "values": {"magnetic_order": "ferromagnetic", "kind_of_order_is_decided_in_this_method": false, "net_moment_μB_per_formula_unit": 4.0, "magnetisation_T": 0.12, "site_moments_μB": {"Pu": 3.85}, "with_spin_orbit": {"sizes_of_spin_moments_μB": {"Pu": 3.66}, "net_spin_moment_μB_per_formula_unit": 3.85}, "without_it_on_the_same_k_points": {"sizes_of_spin_moments_μB": {"Pu": 3.85}, "net_spin_moment_μB_per_formula_unit": 4.0}, "list_of_orders": [{"order": "spins opposed in half of the Pu–Pu pairs at 6.77 Å and all at 9.16 Å", "energy_meV_per_magnetic_atom": -0.1}, {"order": "spins opposed in all of the Pu–Pu pairs at 6.77 Å and none at 9.16 Å", "energy_meV_per_magnetic_atom": -0.1}, {"order": "parallel spins", "energy_meV_per_magnetic_atom": 0}, {"order": "spins opposed in all of the Pu–Pu pairs at 6.77 Å and all at 9.16 Å", "energy_meV_per_magnetic_atom": 0.0}]}, "structure": {"cell": {"a": 9.123, "b": 10.009, "c": 9.158, "beta": 110.62}, "sites": [["Cs", "2a", 0, 0, 0], ["Cs", "4b", 0.1017, 0.2542, 0.5276], ["Pu", "2a", 0.5079, 0, 0.0516], ["Cl", "2a", 0.3917, 0, 0.2788], ["Cl", "2a", 0.59, 0, 0.8052], ["Cl", "2a", 0.8933, 0, 0.6096], ["Cl", "4b", 0.2097, 0.322, 0.2056], ["Cl", "4b", 0.3069, 0.1797, 0.9049]], "relaxed_in": "r²SCAN+rVV10", "starting_structure": "a calculated one from the Alexandria database"}, "ground_state": {"method": "r²SCAN+rVV10", "program": "dft", "energy_above_hull_meV_per_atom": 64}, "notes_on_the_results": {"notes": ["By their coarse meshes of k-points, the list's energies can be several meV off.", "The lowest orders that were compared lie within 1 meV per magnetic atom of each other, so in this method the crystal would order only below about 10 K, if at all, unless other pairs of spins couple more strongly.", "The crystal's relaxation moved far from the starting structure.", "The magnetic order is undecided, since the lowest states are too close to rank with confidence. One of them has opposed spins and no net moment, and the values are for another.", "No state is clearly lower than this one, of those found from ten collinear starts. The list's distances and energies, per Pu, are from rougher runs with fewer k-points, on the structure relaxed from parallel spins. With the full k-points, and relaxed only where that promised a gain, the best other state (spins opposed in all of the pairs at 6.77 Å and none at 9.16 Å) lies 0.1 meV per Pu lower. That is so slight that parallel spins are shown by convention. The list leaves out further states, from +0.1 up."]}}